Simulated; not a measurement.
{"formula": "K3In3OsO8", "space_group": "R-3m", "property": "band gap", "method": {"name": "HSE06, without phonons or spin–orbit coupling", "program": "dft", "known_error": "In our one test on a magnet of a 4d or 5d metal HSE06's gap was about 2 eV wider than the measured one, and in 44 magnetic insulators of 3d metals it missed by 0.7 eV on average."}, "notes": ["Whether the gap is direct is judged in the zone of the magnetic cell, which is twice as large as the crystal's primitive cell and folds its bands.", "HSE06 with spin–orbit coupling isn't set up here for magnets.", "Spin–orbit coupling, which is left out, may change this gap.", "The remaining notes are on the crystal's structure and ground state.", "The magnetic orders were compared without spin–orbit coupling, which is strong on Os, and can change which is lowest.", "r²SCAN can choose the wrong magnetic order, or give one to a crystal that really has none."], "caution": "Some of these results are doubtful; see the notes after them.", "values": {"band_gap_eV": 1.68, "gap_type": "indirect", "least_direct_gap_eV": 1.8, "band_gap_with_spin_orbit_eV": null}, "structure": {"cell": {"a": 6.537, "c": 18.37}, "sites": [["K", "9d", 0.5, 0, 0.5], ["In", "9e", 0.5, 0, 0], ["Os", "3a", 0, 0, 0], ["O", "6c", 0, 0, 0.2721], ["O", "18h", 0.1552, 0.8448, 0.0568]], "relaxed_in": "r²SCAN", "starting_structure": "a calculated one from the Alexandria database"}, "ground_state": {"method": "r²SCAN", "program": "dft", "energy_above_hull_meV_per_atom": 56, "band_gap_eV": 0.48, "band_gap_with_spin_orbit_eV": 0.21, "magnetic_order": "antiferromagnetic", "kind_of_order_is_decided_in_this_method": false}, "notes_on_the_results": {"notes": ["HSE06 can hold up moments and open a false gap in a compound of a 4d or 5d metal that is really a metal, as many ruthenates and molybdates are.", "The remaining notes are on the crystal's structure and ground state.", "The magnetic order is undecided, since the lowest states are too close to rank with confidence.", "The gap depends on the order: in r²SCAN and on the same k-points, another state, with a net moment of 2.0 μB per formula unit, has a gap that is 0.05 eV narrower.", "By the formula's charges, its Os has four 5d electrons, and in an octahedron spin–orbit coupling usually leaves such an ion with no moment (J = 0). So the real crystal may well have no moments on Os, and no order of them. In our tests K₂OsBr₆ and Ba₂YIrO₆ kept their moments even with the coupling, though both are really non-magnetic (Warzanowski et al., doi:10.1103/PhysRevB.108.125120, 2023; and Hammerath et al., arXiv:1707.06027, 2017)."]}, "run_times": {"this_property": ["HSE06 single point with band energies (30 atoms, 24 k-points, bands at 5 k-points, spin-polarised): 98 s on 16 vCPUs (AMD EPYC)."]}}